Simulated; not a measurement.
{"formula": "Sr", "space_group": "Fm-3m", "property": "surface energy and work function", "of": {"face": "(1 1 0)", "termination": "half a plane of Sr, with Sr at 2.16 Å beneath it as cut"}, "method": {"name": "r²SCAN on a slab", "program": "dft", "known_error": "In our r²SCAN tests on four faces of Fe and Ni, work functions were 0.25 to 1.0 eV too low, and Fe's mean surface energy matched measurement; other magnets' are untested."}, "notes": ["The slab was started in the crystal's magnetic order, and no other was tried at the face.", "The surface stress is rough: in our test on one face of a metal, it went from 0.8 to 1.9 N/m with the mesh and the thickness.", "The cut leaves half of one plane on each side, and a face that ends in a whole plane can have very different values. The measurements needn't be of this ending.", "The cut breaks 22.7 Sr–Sr (4.32 Å) bonds per nm², for the two new faces together.", "The slab is bare and stoichiometric. A learned potential (PET-OMat) chose its cut and starting positions, from which r²SCAN relaxed it. A reconstruction may have been missed, and no other thickness was tried."], "caution": "Some of these results are doubtful; see the notes after them.", "values": {"surface_energy_J_per_m2": 0.39, "work_function_eV": 2.63, "tensile_surface_stress_averaged_over_directions_N_per_m": 0.2, "outer_atoms_move_out_from_slab_middle_A": {"Sr": -0.18}}, "measured": ["The measured work function is 2.59 eV, on a polycrystal (quoted by Tran et al., arXiv:1902.07811, 2019).", "A measured value depends on the face, and on how clean and flat the surface was.", "Measured on Sr (fcc, Fm-3m): work function 2.59 eV.", "Measured on Sr (Fm-3m): work function 2.74 eV (mean of literature values, surface cleanliness less certain).", "Measured on Sr (fcc, Fm-3m): work function 2.6 eV."], "structure": {"cell": {"a": 6.116}, "sites": [["Sr", "4a", 0, 0, 0]], "relaxed_in": "r²SCAN", "starting_structure": "a measured one from the Crystallography Open Database", "slab": {"atoms": 14, "thickness_A": 15.1, "surface_cell": {"a": 4.32, "b": 12.23, "gamma": 90.0}}}, "ground_state": {"method": "r²SCAN", "program": "dft", "energy_above_hull_meV_per_atom": 0, "magnetic_order": "ferromagnetic", "kind_of_order_is_decided_in_this_method": false}, "notes_on_the_results": {"notes": ["The atoms of so soft a crystal can stay where the learned potential left them, with forces under the limit, so the outer atoms' moves are unsure.", "Another cut of this face gives 0.42 J/m².", "The remaining notes are on the crystal's structure and ground state.", "The magnetic order is undecided, since no order with opposed spins was tried. DFT often gives a metal weak moments that the real one lacks, so this one's may not be real."]}, "run_times": {"this_property": ["The learned potential PET-OMat, first guess at the structure, which DFT may not use (1 atom): 6 s on 4 vCPUs (AMD EPYC).", "The learned potential PET-OMat, screening and relaxations of candidate slabs, 3 runs (at most 96 atoms): from 13 s (1 face) to 25 s (7 faces) on 16 vCPUs, summing to 56 s.", "r²SCAN relaxation in a fixed cell, 2 runs (4 atoms, 81 k-points, spin-polarised, cell with vacuum, 3 steps): 20 to 23 s each on 4 vCPUs (AMD EPYC).", "r²SCAN relaxation in a fixed cell, 3 runs (spin-polarised, cell with vacuum, 4 steps): from 23 s (5 atoms, 81 k-points) to 76 s (14 atoms, 27 k-points) on 16 vCPUs, summing to 2.8 min.", "r²SCAN single point, 6 runs (spin-polarised): from 29 s (4 atoms, 169 k-points, cell with vacuum) to 88 s (1 atom, 3,510 k-points) on 4 vCPUs (AMD EPYC), summing to 5.9 min.", "r²SCAN single point, 2 runs (spin-polarised, cell with vacuum): 44 s (7 atoms, 117 k-points) and 2.8 min (14 atoms, 65 k-points) on 16 vCPUs (AMD EPYC).", "Together these used 2.4 vCPU-hours.", "These runs were for 4 cuts of its faces together."]}}